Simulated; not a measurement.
{"formula": "Ag2F5", "space_group": "P-1", "property": "vacancy", "of": {"defect": "F vacancy", "site": ["F", "2i", 0.47, 0.5724, 0.8803], "charge": 0}, "method": {"name": "r²SCAN supercell, relaxed in a fixed cell", "program": "dft", "known_error": "In 25 pure metals the vacancy's energy was 0.3 eV from the measured one on average and up to 1.1 eV off, and five vacancies other than O's in compounds with a gap were 0.2 to 1.1 eV too low; no alloy or metallic compound was checked, and of magnetic compounds only two oxides, whose O vacancies were 0.3 and 0.9 eV too high."}, "notes": ["It is in a ferrimagnetic supercell of 112 atoms that repeats every 10.6 Å.", "In the compound the chemical potential of F is at most its element's, and wherever it is lower, the vacancy costs less by as much.", "Only the neutral defect was calculated, though in a crystal with a gap a charged one may cost less.", "An element's sites are numbered in the order in which the structure lists them.", "The remaining notes are on the crystal's structure and ground state.", "r²SCAN can choose the wrong magnetic order, or give one to a crystal that really has none."], "caution": "Some of these results are doubtful; see the notes after them.", "values": {"formation_energy_with_its_atom_put_in_its_element_eV": 1.7, "the_same_with_no_atom_moved_eV": 2.13, "element_as": "F₂ molecules", "change_of_net_moment_muB": 1.0}, "structure": {"cell": {"a": 4.923, "b": 7.373, "c": 11.178, "alpha": 88.72, "beta": 90.75, "gamma": 105.72}, "sites": [["Ag", "1a", 0, 0, 0], ["Ag", "1b", 0, 0, 0.5], ["Ag", "1c", 0, 0.5, 0], ["Ag", "1g", 0, 0.5, 0.5], ["Ag", "2i", 0.455, 0.2876, 0.2672], ["Ag", "2i", 0.4561, 0.7786, 0.2517], ["F", "2i", 0.0151, 0.6594, 0.6355], ["F", "2i", 0.069, 0.7766, 0.9234], ["F", "2i", 0.1164, 0.6256, 0.1599], ["F", "2i", 0.1639, 0.7304, 0.4079], ["F", "2i", 0.2103, 0.0551, 0.6595], ["F", "2i", 0.3092, 0.1677, 0.9133], ["F", "2i", 0.3439, 0.0497, 0.1845], ["F", "2i", 0.3878, 0.1457, 0.4191], ["F", "2i", 0.4414, 0.4749, 0.6483], ["F", "2i", 0.47, 0.5724, 0.8803]], "relaxed_in": "r²SCAN", "starting_structure": "a measured one from the Crystallography Open Database"}, "ground_state": {"method": "r²SCAN", "program": "dft", "energy_above_hull_meV_per_atom": 0, "magnetic_order": "ferrimagnetic"}, "notes_on_the_results": {"notes": ["Those differ slightly, which adds to the error of any difference between the runs, and can by itself fail a check.", "Of the sites that DFT relaxed, the cheapest is F10.", "Relaxing moves the nearest atom, Ag, by under 0.01 Å. The only distance that shortens by 0.4 Å or more, to under 3.6 Å, is Ag–F, from 3.26 to 2.74 Å.", "The crystal's gap in r²SCAN is 0.43 eV, and the vacancy leaves no level deep in it, and no free electrons or holes. Its filled levels lie in the valence band or near it, so any electrons that it frees lie that low, which doesn't rule out a deep donor.", "A learned potential (PET-OMat) gave DFT its first guesses, and found no other low minimum by pushing the atoms around this vacancy. From the undistorted crystal, DFT reached the same energy. Also relaxed: F6, 0.11 eV higher (its largest move is F's 0.30 Å); F9, 0.14 eV higher (its largest move is F's 0.59 Å and its shortest new contact is Ag–F at 2.32 Å); F3, 0.15 eV higher (its largest move is F's 0.79 Å, its shortest new contact is Ag–F at 2.23 Å and its highest filled level lies about 0.1 eV above the valence band); F1 from its first guess, 0.16 eV higher; F1 from a pushed guess, 0.18 eV higher; F2 from its first guess, 0.21 eV higher; F5, 0.22 eV higher; F4 from the undistorted crystal, 0.28 eV higher; F4 from its first guess, 0.30 eV higher; F2 from the undistorted crystal, 0.32 eV higher; F7, 0.36 eV higher; F8 from the undistorted crystal, 0.37 eV higher.", "The remaining notes are on the crystal's structure and ground state.", "Its opposed Ag moments are equal, as in an antiferromagnet, and it counts as ferrimagnetic only because no symmetry relates their sites.", "Against the structure on which the magnetic orders were first compared, the lowest one's relaxation strains the crystal by up to 1.1% and shifts atoms by up to 0.15 Å.", "Without a U, the gap in r²SCAN of a compound with moments on an open d shell can be several times too narrow."]}, "run_times": {"this_property": ["The learned potential PET-OMat, relaxations of a supercell with a vacancy (111 atoms, 10 defect positions): 4.5 min on 16 vCPUs (Intel Xeon).", "r²SCAN relaxation in a fixed cell, 23 runs (8 k-points, spin-polarised): from 1.7 min (111 atoms, 2 steps) to 5.7 min (111 atoms, 13 steps) on 16 vCPUs (AMD EPYC), summing to 92 min.", "r²SCAN single point (111 atoms, 8 k-points, spin-polarised): 9.6 min on 16 vCPUs (AMD EPYC).", "r²SCAN single point, 18 runs (spin-polarised): from 15 s (28 atoms, 32 k-points) to 7.0 min (111 atoms, 32 k-points) on 16 vCPUs (AMD EPYC), summing to 46 min.", "Together these used 41 vCPU-hours.", "Its runs, timed or not, include those on the perfect crystal, but not any shared ones behind its element's energy."]}}